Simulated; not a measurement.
{"material": "Tl(0001) on TiO₂(101) (rutile structure)", "family": "metal films on oxides and halides", "design": {"metal": "Tl(0001)", "substrate": "TiO2(101)"}, "interface": "Tl(0001) on TiO₂(101) (rutile structure)", "metal_structure": "hcp", "model": "A clean film on a clean face, at 0 K. It is strained to a common cell with at least six of its atoms to a layer, and never to a smaller one or a multiple of that, even where the two lattices match, so it usually meets the face at many different sites. The work of adhesion is the work to part them, or twice the metal's surface energy if that is less. The contact angle follows from it by the Young–Dupré equation.", "method": "r²SCAN+rVV10 with PAW at 450 eV, in the DFT code. The learned potential PET-MAD searched for the face's reconstruction and the film's placing, and DFT relaxed the lowest that it found, with the ceramic's lower half held and the film's outer layers rigid. There is no dipole correction. Each material's crystal and surface energy, and an insulator's band edges, were calculated once beforehand, and aren't among this design's timed runs.", "check_against_measurements": {"summary": "The work of adhesion was compared with published wetting, mostly read at second hand (Harding 1970, Ogino 1973, Li 1992, Gladkikh 2015, and others). Nearly all is of liquid drops, whose works were divided by 0.78, the median ratio of the liquids' measured tensions to the calculated surface energies. On 46 pairs, changes were 0.73 J/m² off, against 0.84 for predicting none, but changes of substrate alone were no better than predicting none, and Fe, Co and Ni on silica came out about 1 J/m² too low. So the least change is supported only for a change of metal. A single contact angle, fitted to all pairs, does better, at 0.60. Pairs that reacted in the laboratory were left out, though some are allowed here, such as Ti on MgO. The angle was not scored, and the height and the barrier are unchecked. Three pairs that were found later, on Y₂O₃ and BaTiO₃, were missed by 0.4 to 0.6 J/m², and leave those figures nearly as they are. Only 16 of the listed crystals were compared, so the rest are unchecked, as are films of Sb, Bi and compounds.", "properties": {"work of adhesion": {"bar": "missed, with an error in a change of 0.73 J/m² where at most 0.45 was allowed, and 73% of signs right where 80% were needed", "least_change_taken_as_resolved": "0.8 J/m²"}}, "failed": {"a work of adhesion's change between two substrates": "an error in a change of 0.68 J/m², against a bar of 0.45 and 0.60 for predicting no change"}}, "known_limit": "The work to part is the strained film's, while the metal's surface energy is the unstrained one. The contact angle, the cap on the work of adhesion and any interface energy therefore mix the two, and may be biased where the strain changes the film's area by over 5%, as it does in this cell. The size of that bias wasn't calculated.", "warnings": ["A barrier below about 1 eV may be no barrier at all, since r²SCAN's Fermi level stops near its own conduction edge, which lies up to 0.8 eV below HSE06's.", "There is no Hubbard U, and no spin unless the metal is a magnet, so electrons that pass to the oxide's cations are poorly described."], "work_of_adhesion_J_per_m2": 0.52, "work_to_part_J_per_m2": 0.52, "work_to_part_before_sides_relax_J_per_m2": 0.61, "work_to_part_by_PET_MAD_J_per_m2": 0.39, "given_back_as_sides_relax_J_per_m2": {"film": 0.02, "ceramic": 0.06}, "contact_angle_degrees": 84, "metal_surface_energy_J_per_m2": 0.47, "ceramic_surface_energy_mean_of_both_faces_J_per_m2": 1.44, "first_layer_above_highest_ceramic_atom_angstrom": 2.42, "first_layer_to_nearest_ceramic_atom": {"Tl–O": {"least_angstrom": 2.59, "mean_angstrom": 2.84, "film_atoms": 9, "film_atoms_near_the_least": 6, "near_means_within_angstrom": 0.35}, "Tl–Ti": {"least_angstrom": 3.42, "mean_angstrom": 3.65, "film_atoms": 9, "film_atoms_near_the_least": 7, "near_means_within_angstrom": 0.35}}, "in_the_top_angstrom_of_a_cell_of_the_bare_face": "2 O and 2 Ti", "area_angstrom2": 99.9, "film_principal_strains": [0.0417, 0.0112], "angle_as_laid_between_film_shortest_in_plane_bond_and_face_shortest_repeat_degrees": 30.7, "k_mesh": [3, 3, 1], "electron_barrier_with_HSE06_edges_eV": 0.38, "ceramic_HSE06_gap_on_its_mesh_eV": 3.39, "barrier_range_over_the_middle_atoms_eV": 0.58, "barrier_definition": "The bulk's HSE06 conduction edge, lined up on the electrostatic potential at the slab's middle atoms, less the slab's r²SCAN+rVV10 Fermi level. The range is the span of those atoms' line-ups. That span is between single sites of a thin, relaxed slab, and isn't the mean's error. In 173 test designs the innermost atoms alone moved the mean by at most about 0.25 eV.", "bulk_HSE06_and_r2SCAN_edges_seconds_on_16_CPUs": 7, "structure_relaxed_by_PET_MAD": {"cell_angstrom": [[-5.452, 9.167, 0.0], [-5.452, -9.167, 0.0], [0.0, 0.0, 30.828]], "elements": ["O", "O", "O", "O", "O", "O", "O", "O", "Ti", "Ti", "Ti", "Ti", "Ti", "Ti", "Ti", "Ti", "O", "O", "O", "O", "O", "O", "O", "O", "O", "O", "O", "O", "O", "O", "O", "O", "Ti", "Ti", "Ti", "Ti", "Ti", "Ti", "Ti", "Ti", "O", "O", "O", "O", "O", "O", "O", "O", "O", "O", "O", "O", "O", "O", "O", "O", "Ti", "Ti", "Ti", "Ti", "Ti", "Ti", "Ti", "Ti", "O", "O", "O", "O", "O", "O", "O", "O", "O", "O", "O", "O", "O", "O", "O", "O", "Ti", "Ti", "Ti", "Ti", "Ti", "Ti", "Ti", "Ti", "O", "O", "O", "O", "O", "O", "O", "O", "Tl", "Tl", "Tl", "Tl", "Tl", "Tl", "Tl", "Tl", "Tl", "Tl", "Tl", "Tl", "Tl", "Tl", "Tl", "Tl", "Tl", "Tl", "Tl", "Tl", "Tl", "Tl", "Tl", "Tl", "Tl", "Tl", "Tl", "Tl", "Tl", "Tl", "Tl", "Tl", "Tl", "Tl", "Tl", "Tl"], "positions_angstrom": [[-9.826, -1.323, 5.5], [-4.374, 3.26, 5.5], [-4.374, -5.907, 5.5], [-4.374, -1.323, 5.5], [-7.1, -0.968, 5.5], [-7.1, -5.552, 5.5], [-7.1, 3.615, 5.5], [-1.648, -0.968, 5.5], [-3.099, 4.341, 6.308], [-3.099, -0.242, 6.308], [-8.551, -0.242, 6.308], [-3.099, -4.825, 6.308], [-5.825, -2.05, 6.308], [-5.825, -6.633, 6.308], [-5.825, 2.534, 6.308], [-5.825, 7.117, 6.308], [-7.477, -3.198, 6.947], [-2.025, 1.386, 6.947], [-7.477, 1.386, 6.947], [-2.025, -3.198, 6.947], [-4.751, 5.489, 6.947], [-4.751, 0.906, 6.947], [-10.203, 0.906, 6.947], [-4.751, -3.677, 6.947], [-5.959, -1.374, 7.987], [-5.959, -5.957, 7.987], [-5.959, 3.21, 7.987], [-5.959, 7.793, 7.987], [-8.685, -0.918, 7.987], [-3.234, 3.666, 7.987], [-8.685, 3.666, 7.987], [-3.234, -0.918, 7.987], [-4.836, 4.74, 8.648], [-4.836, 0.157, 8.648], [-10.287, 0.157, 8.648], [-4.836, -4.426, 8.648], [-7.561, -2.449, 8.649], [-2.11, 2.135, 8.649], [-7.561, 2.135, 8.649], [-2.11, -2.449, 8.649], [-3.622, 5.978, 9.462], [-3.622, 1.395, 9.462], [-9.074, 1.395, 9.462], [-3.622, -3.189, 9.462], [-6.348, -3.686, 9.462], [-0.896, 0.897, 9.462], [-6.348, 0.897, 9.462], [-6.348, 5.48, 9.462], [-7.546, -1.397, 10.461], [-2.094, 3.187, 10.46], [-7.545, 3.187, 10.459], [-2.096, -1.399, 10.459], [-10.274, -0.895, 10.458], [-4.822, 3.69, 10.458], [-4.82, -5.477, 10.457], [-4.819, -0.895, 10.459], [-6.337, -4.74, 11.229], [-0.888, -0.159, 11.234], [-6.342, -0.162, 11.228], [-6.342, 4.432, 11.233], [-9.07, -2.131, 11.236], [-3.616, 2.451, 11.219], [-9.063, 2.453, 11.233], [-3.613, -2.139, 11.224], [-5.208, 5.95, 11.929], [-5.205, 1.365, 11.922], [-5.21, -7.801, 11.921], [-5.209, -3.218, 11.923], [-7.93, -3.654, 11.921], [-2.489, 0.924, 11.919], [-7.93, 0.927, 11.927], [-2.486, -3.658, 11.925], [-9.159, -1.383, 12.98], [-3.712, 3.203, 12.977], [-3.715, -5.971, 12.978], [-3.716, -1.392, 12.988], [-6.437, -0.908, 12.984], [-6.436, -5.487, 12.984], [-6.438, 3.678, 12.978], [-0.99, -0.906, 12.978], [-8.093, -4.356, 13.562], [-2.658, 0.219, 13.558], [-8.078, 0.229, 13.572], [-2.64, -4.35, 13.578], [-5.369, 6.644, 13.582], [-5.356, 2.073, 13.558], [-5.37, -7.106, 13.566], [-5.366, -2.525, 13.57], [-6.802, -3.268, 14.464], [-1.358, 1.313, 14.442], [-6.794, 1.33, 14.452], [-6.807, 5.904, 14.442], [-4.069, 5.556, 14.45], [-4.074, 0.981, 14.456], [-9.528, 0.97, 14.443], [-4.09, -3.625, 14.456], [-5.643, -4.679, 16.813], [-2.135, 1.539, 16.968], [-9.374, 1.334, 17.054], [-3.77, -1.836, 17.127], [-5.827, 7.58, 17.234], [-7.747, -1.951, 16.951], [-7.484, 4.227, 17.21], [-4.173, 4.34, 17.039], [-5.783, 0.97, 16.968], [-7.579, -4.1, 19.766], [-4.017, 2.107, 19.89], [-5.742, -7.073, 19.877], [-5.789, -1.094, 19.853], [-2.182, -0.856, 19.932], [-9.325, -0.925, 19.915], [-3.942, -4.062, 19.855], [-5.76, 5.286, 19.912], [-7.504, 2.095, 19.919], [-5.756, -4.882, 22.569], [-2.122, 1.229, 22.569], [-9.391, 1.229, 22.569], [-3.939, -1.827, 22.569], [-5.756, 7.34, 22.569], [-7.574, -1.827, 22.569], [-7.574, 4.284, 22.569], [-3.939, 4.284, 22.569], [-5.756, 1.229, 22.569], [-7.574, -3.864, 25.328], [-3.939, 2.247, 25.328], [-5.756, -6.919, 25.328], [-5.756, -0.808, 25.328], [-2.122, -0.808, 25.328], [-9.391, -0.808, 25.328], [-3.939, -3.864, 25.328], [-5.756, 5.303, 25.328], [-7.574, 2.247, 25.328]]}, "structure_relaxed_by_DFT": {"cell_angstrom": [[-5.452, 9.167, 0.0], [-5.452, -9.167, 0.0], [0.0, 0.0, 30.828]], "elements": ["O", "O", "O", "O", "O", "O", "O", "O", "Ti", "Ti", "Ti", "Ti", "Ti", "Ti", "Ti", "Ti", "O", "O", "O", "O", "O", "O", "O", "O", "O", "O", "O", "O", "O", "O", "O", "O", "Ti", "Ti", "Ti", "Ti", "Ti", "Ti", "Ti", "Ti", "O", "O", "O", "O", "O", "O", "O", "O", "O", "O", "O", "O", "O", "O", "O", "O", "Ti", "Ti", "Ti", "Ti", "Ti", "Ti", "Ti", "Ti", "O", "O", "O", "O", "O", "O", "O", "O", "O", "O", "O", "O", "O", "O", "O", "O", "Ti", "Ti", "Ti", "Ti", "Ti", "Ti", "Ti", "Ti", "O", "O", "O", "O", "O", "O", "O", "O", "Tl", "Tl", "Tl", "Tl", "Tl", "Tl", "Tl", "Tl", "Tl", "Tl", "Tl", "Tl", "Tl", "Tl", "Tl", "Tl", "Tl", "Tl", "Tl", "Tl", "Tl", "Tl", "Tl", "Tl", "Tl", "Tl", "Tl", "Tl", "Tl", "Tl", "Tl", "Tl", "Tl", "Tl", "Tl", "Tl"], "positions_angstrom": [[-9.826, -1.323, 5.5], [-4.374, 3.26, 5.5], [-4.374, -5.907, 5.5], [-4.374, -1.323, 5.5], [-7.1, -0.968, 5.5], [-7.1, -5.552, 5.5], [-7.1, 3.615, 5.5], [-1.648, -0.968, 5.5], [-3.099, 4.341, 6.308], [-3.099, -0.242, 6.308], [-8.551, -0.242, 6.308], [-3.099, -4.825, 6.308], [-5.825, -2.05, 6.308], [-5.825, -6.633, 6.308], [-5.825, 2.534, 6.308], [-5.825, 7.117, 6.308], [-7.477, -3.198, 6.947], [-2.025, 1.386, 6.947], [-7.477, 1.386, 6.947], [-2.025, -3.198, 6.947], [-4.751, 5.489, 6.947], [-4.751, 0.906, 6.947], [-10.203, 0.906, 6.947], [-4.751, -3.677, 6.947], [-5.959, -1.374, 7.987], [-5.959, -5.957, 7.987], [-5.959, 3.21, 7.987], [-5.959, 7.793, 7.987], [-8.685, -0.918, 7.987], [-3.234, 3.666, 7.987], [-8.685, 3.666, 7.987], [-3.234, -0.918, 7.987], [-4.836, 4.74, 8.648], [-4.836, 0.157, 8.648], [-10.287, 0.157, 8.648], [-4.836, -4.426, 8.648], [-7.561, -2.449, 8.649], [-2.11, 2.135, 8.649], [-7.561, 2.135, 8.649], [-2.11, -2.449, 8.649], [-3.622, 5.978, 9.462], [-3.622, 1.395, 9.462], [-9.074, 1.395, 9.462], [-3.622, -3.189, 9.462], [-6.348, -3.686, 9.462], [-0.896, 0.897, 9.462], [-6.348, 0.897, 9.462], [-6.348, 5.48, 9.462], [-7.542, -1.403, 10.422], [-2.089, 3.18, 10.42], [-7.54, 3.18, 10.422], [-2.088, -1.404, 10.418], [-10.268, -0.889, 10.42], [-4.817, 3.696, 10.422], [-4.813, -5.471, 10.42], [-4.813, -0.89, 10.423], [-6.344, -4.734, 11.221], [-0.892, -0.146, 11.226], [-6.348, -0.149, 11.215], [-6.352, 4.442, 11.23], [-9.079, -2.144, 11.228], [-3.625, 2.441, 11.215], [-9.07, 2.44, 11.23], [-3.614, -2.152, 11.216], [-5.206, 5.956, 11.916], [-5.206, 1.373, 11.908], [-5.21, -7.79, 11.906], [-5.207, -3.212, 11.905], [-7.928, -3.662, 11.907], [-2.49, 0.915, 11.904], [-7.929, 0.92, 11.91], [-2.484, -3.667, 11.913], [-9.144, -1.374, 12.947], [-3.7, 3.215, 12.949], [-3.702, -5.959, 12.954], [-3.704, -1.384, 12.957], [-6.423, -0.921, 12.952], [-6.429, -5.5, 12.953], [-6.424, 3.667, 12.954], [-0.975, -0.916, 12.944], [-8.096, -4.378, 13.56], [-2.662, 0.196, 13.557], [-8.083, 0.202, 13.569], [-2.648, -4.373, 13.587], [-5.373, 6.669, 13.584], [-5.362, 2.096, 13.562], [-5.374, -7.082, 13.571], [-5.369, -2.492, 13.556], [-6.778, -3.284, 14.433], [-1.335, 1.291, 14.408], [-6.774, 1.304, 14.419], [-6.792, 5.9, 14.414], [-4.047, 5.582, 14.425], [-4.053, 0.994, 14.425], [-9.511, 0.973, 14.406], [-4.076, -3.608, 14.428], [-5.599, -4.807, 16.549], [-2.149, 1.418, 16.885], [-9.372, 1.24, 16.98], [-3.813, -1.92, 16.888], [-5.831, 7.436, 16.982], [-7.681, -2.01, 16.748], [-7.434, 4.161, 16.878], [-4.097, 4.242, 16.848], [-5.764, 0.981, 16.875], [-7.565, -3.972, 19.468], [-4.005, 2.242, 19.608], [-5.762, -6.902, 19.578], [-5.789, -0.936, 19.576], [-2.177, -0.783, 19.597], [-9.351, -0.848, 19.6], [-3.942, -3.964, 19.515], [-5.769, 5.327, 19.577], [-7.526, 2.254, 19.611], [-5.767, -4.884, 22.149], [-2.133, 1.227, 22.149], [-9.402, 1.227, 22.149], [-3.95, -1.829, 22.149], [-5.767, 7.338, 22.149], [-7.584, -1.829, 22.149], [-7.584, 4.282, 22.149], [-3.95, 4.282, 22.149], [-5.767, 1.227, 22.149], [-7.584, -3.866, 24.908], [-3.95, 2.245, 24.908], [-5.767, -6.921, 24.908], [-5.767, -0.81, 24.908], [-2.133, -0.81, 24.908], [-9.402, -0.81, 24.908], [-3.95, -3.866, 24.908], [-5.767, 5.301, 24.908], [-7.584, 2.245, 24.908]]}, "run_times": ["search of a film's placings with PET-MAD (132 atoms): 72 s on 16 vCPUs (AMD EPYC).", "r²SCAN+rVV10 relaxation of a slab, 5 runs (36 to 132 atoms): 69 to 447 s each on 16 vCPUs (AMD EPYC, Intel Xeon).", "r²SCAN+rVV10 levels of a slab (132 atoms): 87 s on 16 vCPUs (Intel Xeon)."]}